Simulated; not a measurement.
{"formula": "K3YbAt6", "space_group": "C2", "property": "Bader charges", "method": {"name": "r²SCAN+rVV10, with Bader's analysis of the density", "program": "our DFT code", "known_error": "In our tests on over 100 crystals, our DFT code's and VASP's mean charges of an element differed by 0.01 e in the median, and by about 0.3 e at most, in perchlorates, where our DFT code's match a calculation with all the electrons."}, "notes": ["A Bader charge is not an oxidation state: in a salt it's usually smaller, and in an alloy it also counts how the atoms share the space.", "Our own script averages the atoms' charges, and gives any maximum of the density on a bond between two like atoms of a non-metal or metalloid to those atoms.", "Electrons between the atoms, as in an electride, count as an atom's unless the density has a maximum there.", "The values leave out spin–orbit coupling.", "The remaining notes are on the crystal's structure and ground state.", "Nearly all the compounds of At from which the hull is built are copies of like elements' compounds, so a missing competing phase is likelier than usual.", "r²SCAN binds trivalent Yb too weakly, by about 0.6 eV for each Yb atom beyond its usual error, and divalent YbCl₂ by 0.4, in our tests against measurement. It also puts Yb's filled 4f levels too high, which narrows the gap of a compound of divalent Yb or closes it. Spin–orbit coupling, left out unless a result names it, is strong in At. In our r²SCAN tests it raised four astatides' formation energies by 0.2 eV per At atom, lowered KAtF₄'s by as much, and narrowed the astatides' gaps by up to 0.9 eV.", "r²SCAN+rVV10 can give a metal moments that are too large, or that the real one lacks, and can choose the wrong order."], "caution": "The crystal's structure or ground state is in some doubt; see the notes after the results.", "structure": {"cell": {"a": 8.656, "b": 14.968, "c": 8.013, "beta": 112.89}, "sites": [["K", "2a", 0, 0, 0], ["K", "2a", 0, 0.3371, 0], ["K", "2b", 0, 0.8497, 0.5], ["Yb", "2a", 0, 0.6684, 0], ["At", "4c", 0.2111, 0.6648, 0.7586], ["At", "4c", 0.2436, 0.8144, 0.2466], ["At", "4c", 0.236, 0.5228, 0.2537]], "relaxed_in": "r²SCAN+rVV10", "starting_structure": "a guess, made by putting other elements into a structure that a learned potential had relaxed, and scaling its cell"}, "values": {"mean_charges_e": {"K": 0.81, "Yb": 1.71, "At": -0.69}, "mean_basin_volumes_Å3": {"K": 23.0, "Yb": 17.3, "At": 63.1}}, "ground_state": {"method": "r²SCAN+rVV10", "program": "our DFT code", "energy_above_hull_meV_per_atom": 51, "magnetic_order": "ferromagnetic", "kind_of_order_is_decided_in_this_method": false}, "notes_on_the_results": {"notes": ["The basins leave out 3% of the cell, where the density is under 0.001 electrons per bohr³.", "The remaining notes are on the crystal's structure and ground state.", "One compound that might be among its lowest competing phases, Yb₆At₁₃ (structure by analogy, space group P-1, with 38 atoms in its primitive cell), went uncalculated, so the energy above the hull may be too low.", "The magnetic order is undecided, since the lowest states are too close to rank with confidence.", "Spin–orbit coupling takes the ground state's density of states at the Fermi level from 0.39 to 0.67 per eV per atom. So large a change may come from a sharp peak, and is then unreliable."]}, "run_times": {"this_property": ["Our DFT code, r²SCAN+rVV10 single point with Bader charges (10 atoms, 6×6×6 k-mesh, spin-polarised): 6.5 min on 16 vCPUs (Intel Xeon)."]}}